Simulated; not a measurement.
{"formula": "LuGa(BO3)2", "space_group": "R-3", "property": "electric field gradients and quadrupole couplings", "method": {"name": "r²SCAN", "program": "dft", "known_error": "In our tests on 74 crystals, 83 quadrupole couplings of various elements lay typically 10% from the measured ones, and within 25% four times in five, though small ones can be far off."}, "notes": ["The gradients are for atoms at rest. Vzz is the tensor's principal value of largest size. A coupling is the size of eQVzz/h, for the isotope's tabulated quadrupole moment Q (Stone, IAEA, INDC(NDS)-0833, 2021).", "Spin–orbit coupling is left out, which can move the gradients at and beside Lu. In our tests it moved some heavy elements' by next to nothing, and Bi's in Bi₂Se₃ by over half.", "The remaining notes are on the crystal's structure and ground state.", "The gap in r²SCAN is typically 20 to 30% too narrow, by our tests."], "values": {"sites": {"Lu": {"Vzz_1e21_V_per_m2": -14.6, "asymmetry": 0.0, "isotope": "175Lu", "quadrupole_coupling_size_MHz": 1231, "highest_NQR_line_MHz": 264}, "Ga": {"Vzz_1e21_V_per_m2": -0.83, "asymmetry": 0.0, "Vzz_axis": "along c", "isotope": "69Ga", "quadrupole_coupling_size_MHz": 3.45, "highest_NQR_line_MHz": 1.73}, "B": {"Vzz_1e21_V_per_m2": 2.8, "asymmetry": 0.0, "isotope": "11B", "quadrupole_coupling_size_MHz": 2.75, "highest_NQR_line_MHz": 1.37}, "O": {"Vzz_1e21_V_per_m2": -7.02, "asymmetry": 0.77, "isotope": "17O", "quadrupole_coupling_size_MHz": 4.34, "highest_NQR_line_MHz": 1.19}}}, "structure": {"cell": {"a": 4.729, "c": 15.267}, "sites": [["Lu", "3a", 0, 0, 0], ["Ga", "3b", 0, 0, 0.5], ["B", "6c", 0, 0, 0.2407], ["O", "18f", 0.0256, 0.303, 0.2436]], "relaxed_in": "r²SCAN", "starting_structure": "a calculated one, made by putting other elements into a structure from the Materials Project or the Crystallography Open Database and relaxing it with the learned potential PET-OMat"}, "ground_state": {"method": "r²SCAN", "program": "dft", "energy_above_hull_meV_per_atom": 4, "magnetic_order": "none"}, "notes_on_the_results": {"notes": ["By Löwdin's projections, Ga's p orbital along the axis of Vzz holds 0.43 electrons, and the two across it 0.40 each on average. These counts move charge from anions to cations, so they compare only between sites with like neighbours, and to about 0.03 electron. In our tests an imbalance of under 0.2 electron followed the gradient poorly."]}, "run_times": {"this_property": ["r²SCAN single point with electric field gradients (10 atoms, 432 k-points): 11 s on 4 vCPUs (Intel Xeon).", "r²SCAN single point (10 atoms, 432 k-points): 15 s on 4 vCPUs (Intel Xeon).", "Together these used 1.7 vCPU-minutes."]}}